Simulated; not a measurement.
{"property": "binding of a point defect to a dislocation", "host": "Si", "host_structure": "diamond-cubic", "dislocation": "90° Shockley partial", "burgers_vector": "1/6⟨112⟩, 2.22 Å long", "line": "⟨110⟩", "glide_plane": "{111}", "form": "glide set, with the double-period reconstruction", "defect": "Mo in place of Si", "series": ["Substitutes for Si, and its vacancy, at the 90° Shockley partial (double period) in Si, by defect", "Mo in place of Si at the dislocations of Si, by dislocation", "Substitutional Mo at the 90° Shockley partial (double period) in diamond-cubic elements, by host"], "definition": "The defect's energy in the perfect crystal less that at its best place found at the core, each over the same cell without it, so that a positive value means attraction. The defect is defined by the atoms added and removed, and may take any shape. The main value has the Fermi level at the middle of each method's own gap, and on each side the charge that HSE06 makes stable there, among those found. The cores' own bands keep their filling.", "cell": "A periodic cell of 576 atoms, 15.4 Å long along the line, has two straight dislocations of opposite sign, joined by a ribbon of intrinsic stacking fault. Each lies 19 Å from the nearest other, and the cell was strained to cancel its mean stress, except along the line. One dislocation takes the defect.", "method": "Plane-wave PAW DFT in our DFT code, at 0 K, with no vibrations or spin–orbit coupling. Every run has a cutoff of 330 eV (the middle of its fade, and below the program's default for many elements) and Gaussian smearing of 0.01 eV. r²SCAN relaxed the structures, at its own lattice. The values in HSE06 and a dielectric-dependent r²SCAN hybrid (8.5% exact exchange, which is 1/ε∞ in r²SCAN) are single points on those. Each supercell's energy follows our DFT code's search for lower electronic states, magnetic ones included. The reference is a perfect supercell of 576 atoms with the same length along the line. Forces are under 0.02 eV/Å, at the k-point (¼, ¼, ¼). Charged cells have Kumagai and Oba's correction, with r²SCAN's static permittivity (a mean of 11.7), and the two cells are aligned by the potential at the atoms farthest from the cores. A charge counts only where our own test finds its carriers bound to the defect, and not spread through the cell or along a core. A carrier that only a hybrid's own relaxation would trap is missed.", "search": "At the core the learned potential PET-MAD made 79 relaxations, from unlike sites and from random leaps. At each charge of the main search another learned potential relaxed 59 starts. DFT relaxed 17 structures: the lowest of those and some sites picked for their strain or bonding, and at other charges its own lowest and some with a bond opened. The perfect crystal was searched likewise, with 10 in DFT.", "known_errors": "This kind of calculation missed its small check against measurements. In Si, r²SCAN binds neutral O 44% and neutral B 90% more strongly than measured, and neutral Au 53% more weakly, though measurements average over sites. A weaker check of sites, mostly against images of nitride alloys, passed with 9 of 10: in eight cases in GaN, AlN and diamond (four from one experiment) r²SCAN puts the solute on the observed side of the core, as its size alone would, and in GaN it picks the dislocation that gathers more Al, but not the one that gathers more Mg. Binding energies in other hosts, and the charge levels, are unchecked. In 15 repeats, a cell with 1.8 times the atoms changed r²SCAN's binding by 0.025 eV (3%) on average, and by up to 0.08 eV (20%) for a charged dopant in GaAs. In 5, a longer line changed it by 0.016 eV (1%) on average. In 29 random cases, two searches from different seeds, one twice as wide and neither with exchanges of atoms, gave main values within 0.05 eV in 25. For a vacancy and an interstitial in SiC they differed by 0.6 and 0.7 eV (19 and 66%). In 6 cases the energy at some charge differed by over 0.1 eV, so the other charges and the levels are less sure. On 67 bindings in 14 semiconductors, r²SCAN in VASP differed by 0.024 eV (2%) on average, and at most by 0.18 eV (43%), for Cu in InP. That leaves out five in which VASP ended in another spin state, and those in which it gave no value. In 58 tests of r²SCAN, PBEsol and RPBE on small cells, these settings gave forces within 0.5% of those at 600 eV with the default cores.", "charge": {"at_the_core": -1, "in_the_perfect_crystal": 0}, "binding_energy_eV": {"r²SCAN": 0.77, "HSE06": 0.81, "dielectric-dependent r²SCAN hybrid": 0.71}, "agreement": "All find attraction. They span 0.10 eV, or 13% of their mean size.", "by_charge": {"+2": {"r²SCAN at the core": "leaves holes in a band", "r²SCAN in the perfect crystal": "9 Si at 2.39–2.85 Å, 0.0 μB, and metastable, as freeing carriers to a band gains 1.03 eV"}, "+1": {"r²SCAN at the core": "not calculated", "r²SCAN in the perfect crystal": "9 Si at 2.39–2.87 Å, 1.0 μB, and metastable, as freeing carriers to a band gains 0.83 eV"}, "0": {"r²SCAN at the core": "5 Si at 2.32–2.67 Å, 0.0 μB", "r²SCAN in the perfect crystal": "4 Si at 2.45 Å, 2.0 μB", "binding_eV": {"r²SCAN": 0.69, "HSE06": 0.68}}, "−1": {"r²SCAN at the core": "5 Si at 2.32–2.68 Å, 1.0 μB", "r²SCAN in the perfect crystal": "4 Si at 2.41–2.42 Å, 1.0 μB", "binding_eV": {"r²SCAN": 1.2, "HSE06": 1.36}}, "−2": {"r²SCAN at the core": "6 Si at 2.33–2.73 Å, 0.0 μB, but not stable while the clean core is neutral, so the core itself may hold these carriers", "r²SCAN in the perfect crystal": "4 Si at 2.38–2.39 Å, 0.0 μB, and metastable, as freeing carriers to a band gains 0.28 eV"}}, "charge_levels": {"about": "Transitions between the charges that count, in eV above the perfect crystal's valence edge, so with no shallow, hydrogen-like ones. HSE06 has only the charges that r²SCAN makes stable in or near its gap, at the core or in the crystal. The core's are given only within the window in which the clean core stays neutral, as judged by the clean array's bands and by opening a bond to trap two carriers.", "r²SCAN": {"crystal's_gap": 0.77, "in_the_perfect_crystal": "none found", "window": [0.07, 0.59], "at_the_core": {"0/−1": 0.31}, "binding_eV_with_the_Fermi_level_at_the_window's_ends": [0.69, 0.97]}, "HSE06": {"crystal's_gap": 1.15, "in_the_perfect_crystal": {"0/−1": 1.12}, "window": [0.09, 0.97], "at_the_core": {"0/−1": 0.44}, "binding_eV_with_the_Fermi_level_at_the_window's_ends": [0.68, 1.21]}}, "by_place": {"about": "r²SCAN's binding at each unlike place that it relaxed, with the charge 0 there and in the perfect crystal.", "columns": ["x from the core's middle (Å)", "y", "the clean site's volume (% over the crystal's)", "nearest atoms", "binding (eV)"], "rows": [[0.0, 0.4, 2.3, "5 Si at 2.32–2.67 Å, with 0 μB, for 2 in the crystal", 0.69], [0.1, 0.4, 2.2, "5 Si at 2.34–2.68 Å, with 0 μB, for 2 in the crystal", 0.6], [-1.4, -0.8, 0.8, "7 Si at 2.38–2.83 Å", 0.55], [0.8, -0.5, 0.0, "4 Si at 2.42–2.50 Å", 0.33], [0.0, 2.8, 6.6, "4 Si at 2.47–2.51 Å", 0.31], [-11.0, -8.9, 0.1, "4 Si at 2.45 Å", 0.0, "between the dislocations"], [-2.1, -3.0, -5.9, "6 Si at 2.33–2.75 Å, with 0 μB, for 2 in the crystal", -0.45]]}, "structures_in_r²SCAN": {"about": "Of the main states. Atoms are given in Å from the guest, with z along the line, and at the core y normal to {111}. The crystal's nearest neighbours are 2.36 Å apart. A Löwdin charge depends on its basis, and suits only a comparison of the two places.", "clean_core": {"period_ang": 7.7, "in_7.70_ang_of_line": {"rings_of_3_4_5_or_7_atoms": {"5": 4, "7": 8}, "atoms_without_their_four_usual_neighbours": {}}, "shortest_and_longest_bonds_ang": {"Si–Si": [2.31, 2.46]}, "least_and_greatest_bond_angle_deg": [94, 134]}, "at_the_core": {"ang_from_the_core's_middle": 0.3, "side": "level with its middle", "clean_site's_Voronoi_volume_percent_over_the_crystal's": 2.3, "clean_site's_neighbours": {"Si": 4}, "electron's_potential_energy_at_the_clean_site_over_the_far_atoms'_eV": -0.11, "nearest_atoms": "5 Si at 2.32–2.68 Å", "ang_off_its_site": 0.87, "host_atoms_that_moved_over_0.3_bonds": 1, "Lowdin_charge_e": 0.26, "moment_added_to_the_cell_muB": 1.0, "guest's_Hirshfeld_moment_muB": 0.76, "charge_correction_eV": 0.06, "atoms": ["Mo 0.00 0.00 0.00", "Si 0.14 -0.79 -2.18", "Si 0.89 -0.67 2.16", "Si 0.06 2.41 -0.55", "Si -2.47 -0.60 -0.60", "Si 2.53 -0.64 -0.61", "Si 0.17 -2.85 1.32", "Si -1.12 3.30 1.35", "Si -0.61 0.22 3.68", "Si -3.72 0.24 1.25", "Si 0.23 -3.10 -2.50", "Si 2.31 3.30 -0.59", "Si 1.19 -3.86 -0.53", "Si 3.95 0.18 1.15", "Si -0.06 2.53 3.34", "Si -3.02 -2.90 -0.58", "Si -0.53 0.22 -4.20"]}, "in_the_perfect_crystal": {"nearest_atoms": "4 Si at 2.45 Å", "ang_off_its_site": 0.0, "host_atoms_that_moved_over_0.3_bonds": 0, "Lowdin_charge_e": 0.42, "moment_added_to_the_cell_muB": 2.0, "guest's_Hirshfeld_moment_muB": 1.62, "relaxation_volume_from_the_cell's_pressure_ang3": 5.9, "atoms": ["Mo 0.00 0.00 0.00", "Si 1.16 -0.82 -2.00", "Si 1.16 -0.82 2.00", "Si 0.00 2.45 0.00", "Si -2.31 -0.82 0.00", "Si -0.01 0.00 3.87", "Si -0.01 0.00 -3.87", "Si -1.12 3.16 1.94", "Si 2.24 3.16 0.00", "Si -3.35 0.00 1.94", "Si -1.12 3.16 -1.94", "Si -3.35 0.00 -1.94", "Si 3.36 0.00 1.93", "Si -2.23 -3.17 0.00", "Si 1.12 -3.17 1.93", "Si 3.36 0.00 -1.93", "Si 1.12 -3.17 -1.93"]}}, "run_times": ["r²SCAN relaxation of the host alone in the dipole's cell, with a search for lower electronic states, in our DFT code (576 atoms): 339 s on 32 vCPUs (AMD EPYC).", "a search of a defect's sites and shapes, with the learned potential PET-MAD, 2 runs (576 atoms): 286 to 432 s each on 16 vCPUs (AMD EPYC).", "r²SCAN relaxation of the defect in the dipole's cell, with a search for lower electronic states, in our DFT code, 17 runs (576 atoms): 55 to 229 s each on one H100.", "relaxations with a learned potential, and not DFT, 9 runs (576 atoms): 3 to 17 s each on one shared H100.", "r²SCAN relaxation of the host after the guest has left, in the dipole's cell, with a search for lower electronic states, in our DFT code, 2 runs (576 atoms): 28 to 29 s each on one H100.", "HSE06 single point of the defect in the dipole's cell, with a search for lower electronic states, in our DFT code, 3 runs (576 atoms): 84 to 232 s each on one H100.", "HSE06 single point of the host alone in the dipole's cell, with a search for lower electronic states, in our DFT code (576 atoms): 44 s on one H200.", "r²SCAN relaxation of carriers that the clean core traps, in the dipole's cell, with a search for lower electronic states, in our DFT code, 2 runs (576 atoms): 328 to 339 s each on 32 vCPUs (AMD EPYC).", "dielectric-dependent r²SCAN hybrid single point of the defect in the dipole's cell, with a search for lower electronic states, in our DFT code (576 atoms): 101 s on one H100.", "dielectric-dependent r²SCAN hybrid single point of the host alone in the dipole's cell, with a search for lower electronic states, in our DFT code (576 atoms): 54 s on one H200.", "r²SCAN relaxation of the host alone in the perfect supercell, with a search for lower electronic states, in our DFT code (576 atoms): 321 s on 32 vCPUs (AMD EPYC).", "r²SCAN relaxation of the defect in the perfect supercell, with a search for lower electronic states, in our DFT code, 10 runs (576 atoms): 45 to 140 s each on one H100.", "HSE06 single point of the defect in the perfect supercell, with a search for lower electronic states, in our DFT code, 3 runs (576 atoms): 148 to 466 s each on one H100.", "HSE06 single point of the host alone in the perfect supercell, with a search for lower electronic states, in our DFT code (576 atoms): 47 s on one H100.", "dielectric-dependent r²SCAN hybrid single point of the defect in the perfect supercell, with a search for lower electronic states, in our DFT code (576 atoms): 80 s on one H100.", "dielectric-dependent r²SCAN hybrid single point of the host alone in the perfect supercell, with a search for lower electronic states, in our DFT code (576 atoms): 56 s on one H200."]}